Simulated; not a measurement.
{"formula": "YPtAu", "space_group": "Cmcm", "property": "Bader charges", "method": {"name": "r²SCAN, with Bader's analysis of the density", "program": "our DFT code", "known_error": "In our tests on over 100 crystals, our DFT code's and VASP's mean charges of an element differed by 0.01 e in the median, and by about 0.3 e at most, in perchlorates, where our DFT code's match a calculation with all the electrons."}, "notes": ["A Bader charge is not an oxidation state: in a salt it's usually smaller, and in an alloy it also counts how the atoms share the space.", "Our own script averages the atoms' charges, and gives any maximum of the density on a bond between two like atoms of a non-metal or metalloid to those atoms.", "Electrons between the atoms, as in an electride, count as an atom's unless the density has a maximum there.", "The values leave out spin–orbit coupling."], "values": {"mean_charges_e": {"Y": 1.84, "Pt": -1.16, "Au": -0.68}, "mean_basin_volumes_Å3": {"Y": 14.3, "Pt": 24.2, "Au": 23.8}}, "structure": {"cell": {"a": 3.679, "b": 17.412, "c": 3.883}, "sites": [["Y", "4c", 0, 0.1136, 0.25], ["Pt", "4c", 0, 0.4474, 0.25], ["Au", "4c", 0, 0.2881, 0.25]], "relaxed_in": "r²SCAN", "starting_structure": "a calculated one from the Alexandria database"}, "ground_state": {"method": "r²SCAN", "program": "our DFT code", "energy_above_hull_meV_per_atom": 33, "magnetic_order": "none"}, "run_times": {"this_property": ["Our DFT code, r²SCAN single point with Bader charges (6 atoms, 720 k-points): 24 s on 4 vCPUs (AMD EPYC)."]}}